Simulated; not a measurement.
{"formula": "YZn2In", "space_group": "Pmma", "property": "electric field gradients and quadrupole couplings", "method": {"name": "r²SCAN", "program": "dft", "known_error": "In our tests on 74 crystals, 83 quadrupole couplings of various elements lay typically 10% from the measured ones, and within 25% four times in five, though small ones can be far off."}, "notes": ["The gradients are for atoms at rest. Vzz is the tensor's principal value of largest size. A coupling is the size of eQVzz/h, for the isotope's tabulated quadrupole moment Q (Stone, IAEA, INDC(NDS)-0833, 2021). A site's number counts its element's sites in the structure's order.", "Spin–orbit coupling is left out, which can move the gradients at and beside In. In our tests it moved some heavy elements' by next to nothing, and Bi's in Bi₂Se₃ by over half."], "caution": "Some of these results are doubtful; see the notes after them.", "values": {"sites": {"Y": {"Vzz_1e21_V_per_m2": 0.7, "asymmetry": 0.56}, "Zn1": {"Vzz_1e21_V_per_m2": 3.03, "asymmetry": 0.43, "isotope": "67Zn", "quadrupole_coupling_size_MHz": 8.93, "highest_NQR_line_MHz": 2.59}, "Zn2": {"Vzz_1e21_V_per_m2": -3.04, "asymmetry": 0.55, "isotope": "67Zn", "quadrupole_coupling_size_MHz": 8.96, "highest_NQR_line_MHz": 2.55}, "In": {"Vzz_1e21_V_per_m2": -4.5, "asymmetry": 0.83, "Vzz_axis": "along b", "isotope": "115In", "quadrupole_coupling_size_MHz": 83.9, "highest_NQR_line_MHz": 13.2}}}, "structure": {"cell": {"a": 5.184, "b": 4.2, "c": 7.419}, "sites": [["Y", "2e", 0.25, 0, 0.3011], ["Zn", "2b", 0, 0.5, 0], ["Zn", "2e", 0.25, 0, 0.9007], ["In", "2f", 0.25, 0.5, 0.6434]], "relaxed_in": "r²SCAN", "starting_structure": "a calculated one from the Alexandria database"}, "ground_state": {"method": "r²SCAN", "program": "dft", "energy_above_hull_meV_per_atom": 85, "magnetic_order": "none"}, "notes_on_the_results": {"notes": ["By Löwdin's projections, In's p orbital along the axis of Vzz holds 0.96 electrons, and the two across it 0.90 each on average. These counts move charge from anions to cations, so they compare only between sites with like neighbours, and to about 0.03 electron. In our tests an imbalance of under 0.2 electron followed the gradient poorly.", "At Y, Zn1 and Zn2, a coarser mesh of k-points may change the gradient by up to a quarter, or by 0.04 × 10²¹ V/m² where it is small.", "Where the asymmetry is near 1, Vzz's sign and axis say little."]}, "run_times": {"this_property": ["r²SCAN single point with electric field gradients, 2 runs (8 atoms): 14 s (1,176 k-points) and 18 s (2,464 k-points) on 16 vCPUs (AMD EPYC).", "r²SCAN single point (8 atoms, 540 k-points): 18 s on 4 vCPUs (AMD EPYC).", "Together these used 9.7 vCPU-minutes."]}}